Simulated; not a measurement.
{"formula": "Be2TeS", "space_group": "I-42d", "property": "point defect", "of": {"defect": "N on Te's site"}, "method": {"name": "r²SCAN supercell at one k-point, searched from several starting structures in PBEsol, corrected for its size, and set against HSE06's band edges", "program": "VASP 6.6.1, with our DFT code for the band edges and the permittivity, and pydefect 0.10.1 for the correction", "known_error": "Twenty-four acceptors' levels were 0.26 eV from measured ones on average, and mostly too deep; formation energies were 0.5 eV off for Schottky and Frenkel pairs, nearly all in halides, and a like calculation of neutral oxygen vacancies was 0.8 eV off."}, "notes": ["Charges from +1 to −1 were calculated, in a supercell of 48 atoms whose images lie 9.8 Å apart. There, at one mean-value k-point, away from Γ, VASP relaxed nine defect structures with PBEsol, and then, with r²SCAN, the best at each charge that the defect held. A relaxation stops, often at its first step in the second functional, once it is predicted to gain under 4 meV more in the first or 8 meV in the second, and that gain is counted. One that runs out of steps may have up to 50 meV left. The size correction (after Kumagai and Oba) uses a static permittivity of 8.0 to 8.1 by axis.", "The remaining notes are on the crystal's structure and ground state.", "The gap in r²SCAN is typically 20 to 30% too narrow, by our tests.", "With spin–orbit coupling a gap in r²SCAN is usually too narrow, so it needn't be nearer the real one than the gap without."], "caution": "Some of these results are doubtful; see the notes after them.", "values": {"host_band_gap_eV": 2.99, "stable_charges": [0, -1], "transition_levels": [{"charges": "0/-1", "above_valence_band_eV": 0.13, "below_conduction_band_eV": 2.86, "kind": "shallow acceptor"}], "formation_energy_with_fermi_level_at_valence_band_top_eV": {"0": 3.15, "-1": 3.28}, "formation_energy_with_fermi_level_in_mid_gap_eV": 1.79, "growth_for_these_energies": {"favours_the_defect": "most", "chemical_potentials_from_elements_at_0_K_eV": {"N": -1.65, "Te": 0.0}, "in_equilibrium_with": ["the phases into which the crystal would decompose, in its place", "elemental Te", "solid BeTe from the Materials Project", "solid Be₃N₂ from the Materials Project"]}}, "structure": {"cell": {"a": 5.266, "c": 10.492}, "sites": [["Be", "8d", 0.2965, 0.25, 0.125], ["Te", "4a", 0, 0, 0], ["S", "4b", 0, 0, 0.5]], "relaxed_in": "r²SCAN", "starting_structure": "a calculated one from the Alexandria database"}, "ground_state": {"method": "r²SCAN", "program": "our DFT code", "energy_above_hull_meV_per_atom": 72, "magnetic_order": "none"}, "notes_on_the_results": {"notes": ["Aligned by the mean electrostatic potential, HSE06's valence-band top lies 0.35 eV below r²SCAN's, and its conduction-band bottom 0.02 eV above r²SCAN's, whose gap is 2.62 eV with the supercell's settings. These values leave out spin–orbit coupling, which narrows the ground state's gap by 0.12 eV. Unless it is said below, a deep level stays put while those edges move, so its depth changes by that edge's shift.", "The level (0/−1) is shallow: no deeper state of its hole was found by a search that began in PBEsol, and a hydrogen-like model with a calculated band mass of 0.63 free-electron masses binds it by roughly 0.13 eV.", "At a charge of −1, it has 4 Be at 1.72 Å, where Te had 4 Be at 2.43 Å, and 4 Be atoms have moved 0.7 Å towards the defect's site.", "These energies put the crystal 72 meV per atom above its competing phases of other formulas, so it is taken as level with them, which narrows the chemical potentials' range or fixes them.", "With the Fermi level at the valence-band top, the formation energy is 4.01 eV at a charge of +1. By these runs that charge is never stable, and in a larger cell the defect may not keep it.", "N₂ is taken as no richer than at 1000 K and 1 bar, and all else is at 0 K. No growth is in equilibrium with so unstable a crystal. Its own atoms' chemical potentials are on average 0.07 eV higher than those that are used, and one element's may be many times that, which would shift the formation energies, but not the levels.", "Only the nearest neighbours are listed, so longer bonds may be left out. HSE06 often makes so wide a gap too narrow, by a few tenths of an eV or, in the widest, by over 2 eV, so levels may lie further from one edge or both than is given, and one just inside the true gap may be missed. The edges' error also passes into the formation energies of charged states, and of those with a shallow or localised carrier."]}, "run_times": {"this_property": ["Our DFT code, HSE06 single point with band energies (8 atoms, 75 k-points, bands at 1 k-point): 39 s on 16 vCPUs (Intel Xeon).", "Our DFT code, r²SCAN single point with band energies (8 atoms, 147 k-points, bands at 4 k-points): 8 s on 4 vCPUs (Intel Xeon).", "Our DFT code, r²SCAN DFPT Γ-point phonons, permittivity and Born charges with their ground state (8 atoms, 5×5×5 k-mesh, further k-points of its own for the field's response): 18 s on 16 vCPUs (AMD EPYC).", "pydefect, finite-size charge corrections, 8 runs: 2 s each on 4 vCPUs (Intel Xeon), summing to 16 s.", "Its runs, timed or not, include those on the perfect crystal, and any on an element, but not those behind its hull of competing phases."]}}